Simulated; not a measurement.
{"formula": "BaZrV2O8", "space_group": "P-3m1", "property": "spin–orbit splittings at the band edges", "method": {"name": "r²SCAN with spin–orbit coupling", "program": "dft", "known_error": "In our tests on 11 semiconductors with no atom heavier than tellurium, r²SCAN's split-off energies were typically 5% under the measured ones (in Carrier and Wei, arXiv:cond-mat/0403409), while its gaps are usually too narrow, and its spin splittings have had only one test against measurement (Sakano et al., arXiv:1205.3005)."}, "notes": ["The bands, and so the gap, were made self-consistent with spin–orbit coupling, with no atom moved.", "The crystal has an inversion, which with time reversal keeps every level twofold, so no band's spins are split.", "The remaining notes are on the crystal's structure and ground state.", "In our tests on thirteen oxides of pentavalent V, the gap in r²SCAN was from 13% narrower than the measured one to 30% wider, and more often wider."], "structure": {"cell": {"a": 5.627, "c": 7.311}, "sites": [["Ba", "1a", 0, 0, 0], ["Zr", "1b", 0, 0, 0.5], ["V", "2d", "1/3", "2/3", 0.2462], ["O", "2d", "1/3", "2/3", 0.0217], ["O", "6i", 0.1648, 0.8352, 0.3196]], "relaxed_in": "r²SCAN", "starting_structure": "a calculated one, made by putting other elements into a structure from the Materials Project or the Crystallography Open Database and relaxing it with the learned potential PET-OMat"}, "values": {"r²SCAN_gap_without_the_coupling_eV": 3.44, "r²SCAN_gap_with_the_coupling_eV": 3.42, "valence_top_at": "Γ", "conduction_bottom_at": "Γ", "valence_spin_splitting_meV": 0, "valence_spin_splitting_coefficient_α_eV_Å": 0, "conduction_spin_splitting_meV": 0, "conduction_spin_splitting_coefficient_α_eV_Å": 0}, "ground_state": {"method": "r²SCAN", "program": "dft", "energy_above_hull_meV_per_atom": 0, "magnetic_order": "none"}, "notes_on_the_results": {"notes": ["Without the coupling, neither edge is a threefold level that lies clear of the other bands, so no split-off energy is given."]}, "run_times": {"this_property": ["r²SCAN+SOC single point with band energies (12 atoms, 4×4×4 k-mesh, with a search for the band edges over many further k-points): 11 s on 16 vCPUs (AMD EPYC)."]}}